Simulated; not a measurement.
{"series": "Ions by the loss of Br from RhBr(CO)ₙ, in the gas", "what_changes": "the number of CO ligands, n", "about": "These values are gathered from the members' own records, and the series may have further members that aren't given here. A pair of members is compared in the methods that have both. The methods disagree on it if two put it in opposite orders, each by more than any stated margin, and it's otherwise too close to tell if one is within that margin. Signs are counted likewise. A percentage is null where the mean size is within the margin. Agreement between methods doesn't show that they're right.", "quantities": [{"quantity": "the threshold at 0 K of dissociative attachment, with the electron on what is lost, in eV", "methods_and_checks": ["A threshold is the least energy that an electron has to bring for the parts at rest, with no barrier or resonance calculated, and a negative one means that the step gives out energy. Single points in PySCF, in a triple-zeta basis with diffuse functions (quadruple zeta for CCSD(T)), on ωB97X-D3(BJ) structures, with a shared spin–orbit shift and, unless the value is vertical, zero-point energy. A member may never have been made. Each ion has the lowest form that any start reached. Other isomers weren't searched for, and may lie lower. Thresholds of attachment aren't checked against measurements."], "members": [{"member": "e⁻ + RhBr → Rh + Br⁻", "note": "The doublet of Rh lies too close to its quartet to be sure of its spin. One determinant may give only part of the spin–orbit lowering of the free Rh, so thresholds that produce it may be too high.", "ωB97M-V": -0.03, "PBE0-D3(BJ)": -0.17, "r²SCAN-D4": -0.18, "B2GP-PLYP-D3(BJ)": -0.17, "CCSD(T)": -0.23}, {"member": "e⁻ + RhBr(CO) → Rh(CO) + Br⁻", "ωB97M-V": -0.54, "PBE0-D3(BJ)": -0.37, "r²SCAN-D4": -0.31, "B2GP-PLYP-D3(BJ)": -0.58, "CCSD(T)": -0.5}, {"member": "e⁻ + RhBr(CO)2 → Rh(CO)2 + Br⁻", "ωB97M-V": -0.14, "PBE0-D3(BJ)": -0.07, "r²SCAN-D4": 0.01, "B2GP-PLYP-D3(BJ)": -0.06, "CCSD(T)": -0.01}, {"member": "e⁻ + RhBr(CO)3 → Rh(CO)3 + Br⁻", "ωB97M-V": -0.06, "PBE0-D3(BJ)": -0.08, "r²SCAN-D4": -0.11, "B2GP-PLYP-D3(BJ)": -0.05, "CCSD(T)": 0.0}], "agreement": {"margin": 0.05, "all methods": {"on_each_member's_sign": {"agree": 1, "disagree": 0, "too_close_to_tell": 3}, "on_each_pair's_order": {"agree": 3, "disagree": 2, "too_close_to_tell": 1}}, "PBE0-D3(BJ) against ωB97M-V": {"on_each_member's_sign": {"agree": 3, "disagree": 0, "too_close_to_tell": 1}, "on_each_pair's_order": {"agree": 3, "disagree": 1, "too_close_to_tell": 2}, "mean_difference": 0.02, "mean_absolute_difference_as_percent_of_the_mean_size": 51.9, "mean_absolute_difference_in_changes_between_members_as_percent_of_their_mean_size": 63.4}, "r²SCAN-D4 against ωB97M-V": {"on_each_member's_sign": {"agree": 2, "disagree": 0, "too_close_to_tell": 2}, "on_each_pair's_order": {"agree": 3, "disagree": 2, "too_close_to_tell": 1}, "mean_difference": 0.045, "mean_absolute_difference_as_percent_of_the_mean_size": 75.3, "mean_absolute_difference_in_changes_between_members_as_percent_of_their_mean_size": 83.2}, "B2GP-PLYP-D3(BJ) against ωB97M-V": {"on_each_member's_sign": {"agree": 2, "disagree": 0, "too_close_to_tell": 2}, "on_each_pair's_order": {"agree": 3, "disagree": 1, "too_close_to_tell": 2}, "mean_difference": -0.0225, "mean_absolute_difference_as_percent_of_the_mean_size": 35.1, "mean_absolute_difference_in_changes_between_members_as_percent_of_their_mean_size": 44.1}, "CCSD(T) against ωB97M-V": {"on_each_member's_sign": {"agree": 1, "disagree": 0, "too_close_to_tell": 3}, "on_each_pair's_order": {"agree": 3, "disagree": 1, "too_close_to_tell": 2}, "mean_difference": 0.0075, "mean_absolute_difference_as_percent_of_the_mean_size": 55.8, "mean_absolute_difference_in_changes_between_members_as_percent_of_their_mean_size": 62.7}}}, {"quantity": "the threshold at 0 K of dissociative ionisation, in eV", "methods_and_checks": ["A threshold is the least energy that an electron has to bring for the parts at rest, with no barrier or resonance calculated, and a negative one means that the step gives out energy. Single points in PySCF, in a triple-zeta basis with diffuse functions (quadruple zeta for CCSD(T)), on ωB97X-D3(BJ) structures, with a shared spin–orbit shift and, unless the value is vertical, zero-point energy. A member may never have been made. Each ion has the lowest form that any start reached. Other isomers weren't searched for, and may lie lower. The check that follows covers only the members that are marked as within it. On 16 measured thresholds of dissociative ionisation (of halomethanes, three hydrides and three carbonyls), ωB97M-V is off by a mean of 0.25 eV (2.1%), which passes the limit of 3% that was set beforehand, as do its trends."], "members": [{"member": "e⁻ + RhBr → Rh⁺ + Br + 2 e⁻", "note": "The spin–orbit shift, which is only rough for a transition metal's ions, is 0.15 eV for this value. One determinant may give only part of the spin–orbit lowering of the free Rh⁺, so thresholds that produce it may be too high.", "ωB97M-V": 10.31, "PBE0-D3(BJ)": 10.62, "r²SCAN-D4": 10.86, "B2GP-PLYP-D3(BJ)": 10.46, "CCSD(T)": 10.46}, {"member": "e⁻ + RhBr(CO) → Rh(CO)⁺ + Br + 2 e⁻", "ωB97M-V": 10.37, "PBE0-D3(BJ)": 10.69, "r²SCAN-D4": 10.97, "B2GP-PLYP-D3(BJ)": 10.63, "CCSD(T)": 10.62}, {"member": "e⁻ + RhBr(CO)2 → Rh(CO)2⁺ + Br + 2 e⁻", "note": "The methods disagree on the spin of Rh(CO)2⁺: the triplet is lower in ωB97M-V, by up to 0.08 eV. The relaxed Rh(CO)2⁺ is taken as the singlet in every method.", "ωB97M-V": 10.75, "PBE0-D3(BJ)": 11.05, "r²SCAN-D4": 11.34, "B2GP-PLYP-D3(BJ)": 11.16, "CCSD(T)": 11.03}, {"member": "e⁻ + RhBr(CO)3 → Rh(CO)3⁺ + Br + 2 e⁻", "ωB97M-V": 10.44, "PBE0-D3(BJ)": 10.7, "r²SCAN-D4": 10.94, "B2GP-PLYP-D3(BJ)": 10.8, "CCSD(T)": 10.67}], "agreement": {"margin": 0.05, "all methods": {"on_each_member's_sign": {"agree": 4, "disagree": 0}, "on_each_pair's_order": {"agree": 5, "disagree": 0, "too_close_to_tell": 1}}, "PBE0-D3(BJ) against ωB97M-V": {"on_each_member's_sign": {"agree": 4, "disagree": 0}, "on_each_pair's_order": {"agree": 5, "disagree": 0, "too_close_to_tell": 1}, "mean_difference": 0.297, "mean_absolute_difference_as_percent_of_the_mean_size": 2.8, "mean_absolute_difference_in_changes_between_members_as_percent_of_their_mean_size": 13.7}, "r²SCAN-D4 against ωB97M-V": {"on_each_member's_sign": {"agree": 4, "disagree": 0}, "on_each_pair's_order": {"agree": 5, "disagree": 0, "too_close_to_tell": 1}, "mean_difference": 0.56, "mean_absolute_difference_as_percent_of_the_mean_size": 5.3, "mean_absolute_difference_in_changes_between_members_as_percent_of_their_mean_size": 24.5}, "B2GP-PLYP-D3(BJ) against ωB97M-V": {"on_each_member's_sign": {"agree": 4, "disagree": 0}, "on_each_pair's_order": {"agree": 6, "disagree": 0}, "mean_difference": 0.295, "mean_absolute_difference_as_percent_of_the_mean_size": 2.8, "mean_absolute_difference_in_changes_between_members_as_percent_of_their_mean_size": 63.3}, "CCSD(T) against ωB97M-V": {"on_each_member's_sign": {"agree": 4, "disagree": 0}, "on_each_pair's_order": {"agree": 5, "disagree": 0, "too_close_to_tell": 1}, "mean_difference": 0.228, "mean_absolute_difference_as_percent_of_the_mean_size": 2.2, "mean_absolute_difference_in_changes_between_members_as_percent_of_their_mean_size": 29.5}}}, {"quantity": "the threshold at 0 K of dissociative attachment, with the electron on what remains, in eV", "methods_and_checks": ["A threshold is the least energy that an electron has to bring for the parts at rest, with no barrier or resonance calculated, and a negative one means that the step gives out energy. Single points in PySCF, in a triple-zeta basis with diffuse functions (quadruple zeta for CCSD(T)), on ωB97X-D3(BJ) structures, with a shared spin–orbit shift and, unless the value is vertical, zero-point energy. A member may never have been made. Each ion has the lowest form that any start reached. Other isomers weren't searched for, and may lie lower. Thresholds of attachment aren't checked against measurements."], "members": [{"member": "e⁻ + RhBr → Rh⁻ + Br", "note": "The spin–orbit shift, which is only rough for a transition metal's ions, is 0.16 eV for this value. One determinant may give only part of the spin–orbit lowering of the free Rh⁻, so thresholds that produce it may be too high.", "ωB97M-V": 2.2, "PBE0-D3(BJ)": 2.18, "r²SCAN-D4": 2.14, "B2GP-PLYP-D3(BJ)": 2.09, "CCSD(T)": 1.89}, {"member": "e⁻ + RhBr(CO) → Rh(CO)⁻ + Br", "note": "ωB97M-V is 0.54 eV from CCSD(T) for this value, so the main value is unsure.", "ωB97M-V": 1.84, "PBE0-D3(BJ)": 1.72, "r²SCAN-D4": 1.61, "B2GP-PLYP-D3(BJ)": 1.07, "CCSD(T)": 1.3}, {"member": "e⁻ + RhBr(CO)2 → Rh(CO)2⁻ + Br", "ωB97M-V": 1.28, "PBE0-D3(BJ)": 1.18, "r²SCAN-D4": 1.11, "B2GP-PLYP-D3(BJ)": 0.65, "CCSD(T)": 1.02}, {"member": "e⁻ + RhBr(CO)3 → Rh(CO)3⁻ + Br", "ωB97M-V": 1.02, "PBE0-D3(BJ)": 0.87, "r²SCAN-D4": 0.69, "B2GP-PLYP-D3(BJ)": 0.48, "CCSD(T)": 0.88}], "agreement": {"margin": 0.05, "all methods": {"on_each_member's_sign": {"agree": 4, "disagree": 0}, "on_each_pair's_order": {"agree": 6, "disagree": 0}}, "PBE0-D3(BJ) against ωB97M-V": {"on_each_member's_sign": {"agree": 4, "disagree": 0}, "on_each_pair's_order": {"agree": 6, "disagree": 0}, "mean_difference": -0.0975, "mean_absolute_difference_as_percent_of_the_mean_size": 6.2, "mean_absolute_difference_in_changes_between_members_as_percent_of_their_mean_size": 10.0}, "r²SCAN-D4 against ωB97M-V": {"on_each_member's_sign": {"agree": 4, "disagree": 0}, "on_each_pair's_order": {"agree": 6, "disagree": 0}, "mean_difference": -0.198, "mean_absolute_difference_as_percent_of_the_mean_size": 12.5, "mean_absolute_difference_in_changes_between_members_as_percent_of_their_mean_size": 21.2}, "B2GP-PLYP-D3(BJ) against ωB97M-V": {"on_each_member's_sign": {"agree": 4, "disagree": 0}, "on_each_pair's_order": {"agree": 6, "disagree": 0}, "mean_difference": -0.513, "mean_absolute_difference_as_percent_of_the_mean_size": 32.3, "mean_absolute_difference_in_changes_between_members_as_percent_of_their_mean_size": 50.5}, "CCSD(T) against ωB97M-V": {"on_each_member's_sign": {"agree": 4, "disagree": 0}, "on_each_pair's_order": {"agree": 6, "disagree": 0}, "mean_difference": -0.313, "mean_absolute_difference_as_percent_of_the_mean_size": 19.7, "mean_absolute_difference_in_changes_between_members_as_percent_of_their_mean_size": 30.5}}}]}